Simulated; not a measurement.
{"formula": "SrMn4O8", "space_group": "C2/m", "property": "orbital make-up of the electronic states", "method": {"name": "r²SCAN+U (U = 1.7 eV on Mn), with Löwdin's projections of the states", "program": "our DFT code", "known_error": "In our tests on eleven compounds of Cr to Ni, VASP's U, which acts on other orbitals than our DFT code's, gave the d states 1 to 9 points more of the valence edge, in one made the lowest empty state another band's, and moved the d states' centre up by up to 0.4 eV and the anion's p down by up to 0.6 in the five where those were compared, while another choice of orbitals often changes a share by 10 to 60% of itself."}, "notes": ["Our DFT code projects the states on free atoms' orbitals, made orthogonal by Löwdin's method, and our own script averages over energy, so counts and shares are approximate.", "A shell's centre is the mean energy of the middle 80% of its filled states, over all its element's atoms, and its marks are the means around their 10% and 90% points. Its count includes its share of the bonds, so a formally empty shell has one too.", "What a shell has below the lowest energy that is counted, as in the 2s bands of N, O and F, is left out, so its count can be short.", "Energies are from the valence-band top, and states are counted down to −12 eV. A shell may have gaps between its marks, so its centre is a mean and needn't be a level. Weight in a distant band can pull a mark far out, and the centre too.", "The U lowers the filled states of the shell that it acts on and raises the empty ones, so these figures depend on its size.", "The shares of the highest filled and the lowest empty state are means over any states that are degenerate with them. Those within 0.3 eV can differ, since a flatter band nearby can outweigh that state.", "The rest of the states lies in shells that aren't named, such as most elements' outer s, or in no orbital, as between the atoms. Most metals' empty p shells aren't projected on, so their neighbours' counts and shares take in part of that weight.", "The empty d shell of Sr is projected on for the shares, and not for the counts.", "The d shell of Sr is wide enough to take in part of the neighbours' states, so its weight in the filled states can be too high.", "The remaining notes are on the crystal's structure and ground state.", "In our tests on oxides, the gap in r²SCAN with a U missed measured ones by 0.5 eV on average, and was about as often too wide as too narrow.", "r²SCAN+U can choose the wrong magnetic order, or give one to a crystal that really has none."], "caution": "The crystal's structure or ground state is in some doubt; see the notes after the results.", "values": {"filled_shells": {"Mn 3d": {"electrons_per_atom": 4.8, "centre_eV": -4.44, "lower_mark_eV": -6.6, "upper_mark_eV": -2.0}, "O 2p": {"electrons_per_atom": 5.0, "centre_eV": -3.77, "lower_mark_eV": -6.0, "upper_mark_eV": -1.8}}, "shares_within_0.3_eV_of_the_valence_band_top_percent": {"O 2p": 62, "Mn 3d": 34, "Sr 4d": 1, "the rest": 3}, "shares_within_0.3_eV_of_the_conduction_band_bottom_percent": {"Mn 3d": 54, "O 2p": 37, "Sr 4d": 2, "the rest": 8}, "shares_of_the_highest_filled_state_percent": {"O 2p": 65, "Mn 3d": 33, "the rest": 2}, "shares_of_the_lowest_empty_state_percent": {"Mn 3d": 53, "O 2p": 38, "the rest": 10}, "other_spins_edge_below_the_valence_band_top_eV": 1.59, "other_spins_edge_above_the_conduction_band_bottom_eV": 0.63, "top_and_bottom_have_opposite_spins": false}, "structure": {"cell": {"a": 10.613, "b": 5.684, "c": 7.637, "beta": 128.12}, "sites": [["Sr", "2a", 0, 0, 0], ["Mn", "4h", 0, 0.2515, 0.5], ["Mn", "4i", 0.2589, 0, 0.5158], ["O", "4i", 0.0269, 0, 0.3559], ["O", "4i", 0.4806, 0, 0.6529], ["O", "8j", 0.2309, 0.2414, 0.3192]], "relaxed_in": "r²SCAN+U (U = 1.7 eV on Mn)", "starting_structure": "a calculated one from the Alexandria database"}, "ground_state": {"method": "r²SCAN+U", "program": "our DFT code", "energy_above_hull_meV_per_atom": 28, "magnetic_order": "ferromagnetic", "kind_of_order_is_decided_in_this_method": false}, "notes_on_the_results": {"notes": ["The remaining notes are on the crystal's structure and ground state.", "The magnetic order is undecided, since the lowest states are too close to rank with confidence.", "The gap depends on the order: in r²SCAN+U and on the same k-points, another state, with opposed spins and no net moment, has a gap that is 0.09 eV wider.", "The electrons with a U may settle in several states, and this is the lowest that a search found in this cell."]}, "run_times": {"this_property": ["Our DFT code, r²SCAN+U single point with density of states, 2 runs (13 atoms, 6×6×6 k-mesh, 12×12×12 k-mesh for the density of states, spin-polarised): 83 to 96 s each on 16 vCPUs (AMD EPYC).", "Of these, the runs added for the analysis of the shells (methods run: r²SCAN+U) used 26 vCPU-minutes.", "Of these, the runs added for the analysis of the band edges (methods run: r²SCAN+U) used 22 vCPU-minutes.", "A calculation may also rest on runs that weren't added for it."]}}